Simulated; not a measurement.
{"material": "Ni(111) on LiTaO₃(10−10) (lithium niobate structure)", "family": "metal films on oxides and halides", "design": {"metal": "Ni(111)", "substrate": "LiTaO3(10-10)"}, "interface": "Ni(111) on LiTaO₃(10−10) (lithium niobate structure)", "metal_structure": "fcc", "model": "A clean film on a clean face, at 0 K. It is strained to a common cell with at least six of its atoms to a layer, and never to a smaller one or a multiple of that, even where the two lattices match, so it usually meets the face at many different sites. The work of adhesion is the work to part them, or twice the metal's surface energy if that is less. The contact angle follows from it by the Young–Dupré equation.", "method": "r²SCAN+rVV10 with PAW at 450 eV, in the DFT code. The learned potential PET-MAD searched for the face's reconstruction and the film's placing, and DFT relaxed the lowest that it found, with the ceramic's lower half held and the film's outer layers rigid. There is no dipole correction. Each material's crystal and surface energy, and an insulator's band edges, were calculated once beforehand, and aren't among this design's timed runs.", "check_against_measurements": {"summary": "The work of adhesion was compared with published wetting, mostly read at second hand (Harding 1970, Ogino 1973, Li 1992, Gladkikh 2015, and others). Nearly all is of liquid drops, whose works were divided by 0.78, the median ratio of the liquids' measured tensions to the calculated surface energies. On 46 pairs, changes were 0.73 J/m² off, against 0.84 for predicting none, but changes of substrate alone were no better than predicting none, and Fe, Co and Ni on silica came out about 1 J/m² too low. So the least change is supported only for a change of metal. A single contact angle, fitted to all pairs, does better, at 0.60. Pairs that reacted in the laboratory were left out, though some are allowed here, such as Ti on MgO. The angle was not scored, and the height and the barrier are unchecked. Three pairs that were found later, on Y₂O₃ and BaTiO₃, were missed by 0.4 to 0.6 J/m², and leave those figures nearly as they are. Only 16 of the listed crystals were compared, so the rest are unchecked, as are films of Sb, Bi and compounds.", "properties": {"work of adhesion": {"bar": "missed, with an error in a change of 0.73 J/m² where at most 0.45 was allowed, and 73% of signs right where 80% were needed", "least_change_taken_as_resolved": "0.8 J/m²"}}, "failed": {"a work of adhesion's change between two substrates": "an error in a change of 0.68 J/m², against a bar of 0.45 and 0.60 for predicting no change"}}, "warnings": ["The pair was screened for reactions by a potential with no spin, which can miss this metal's.", "There is no Hubbard U, and no spin unless the metal is a magnet, so electrons that pass to the oxide's cations are poorly described."], "work_of_adhesion_J_per_m2": 1.36, "work_to_part_J_per_m2": 1.36, "work_to_part_before_sides_relax_J_per_m2": 2.32, "work_to_part_by_PET_MAD_J_per_m2": 1.0, "given_back_as_sides_relax_J_per_m2": {"film": 0.17, "ceramic": 0.8}, "contact_angle_degrees": 117, "metal_surface_energy_J_per_m2": 2.47, "ceramic_surface_energy_mean_of_both_faces_J_per_m2": 1.66, "first_layer_above_highest_ceramic_atom_angstrom": 1.71, "first_layer_to_nearest_ceramic_atom": {"Ni–O": {"least_angstrom": 1.91, "mean_angstrom": 2.46, "film_atoms": 26, "film_atoms_near_the_least": 13, "near_means_within_angstrom": 0.35}, "Ni–Li": {"least_angstrom": 2.41, "mean_angstrom": 3.22, "film_atoms": 26, "film_atoms_near_the_least": 8, "near_means_within_angstrom": 0.35}, "Ni–Ta": {"least_angstrom": 2.38, "mean_angstrom": 3.16, "film_atoms": 26, "film_atoms_near_the_least": 6, "near_means_within_angstrom": 0.35}}, "in_the_top_angstrom_of_a_cell_of_the_bare_face": "4 O and 2 Li", "area_angstrom2": 140.8, "film_principal_strains": [0.0534, -0.0119], "angle_as_laid_between_film_shortest_in_plane_bond_and_face_shortest_repeat_degrees": 0.0, "k_mesh": [5, 1, 1], "electron_barrier_with_HSE06_edges_eV": 1.57, "ceramic_HSE06_gap_on_its_mesh_eV": 5.48, "barrier_range_over_the_middle_atoms_eV": 1.36, "barrier_definition": "The bulk's HSE06 conduction edge, lined up on the electrostatic potential at the slab's middle atoms, less the slab's r²SCAN+rVV10 Fermi level. The range is the span of those atoms' line-ups. That span is between single sites of a thin, relaxed slab, and isn't the mean's error. In 173 test designs the innermost atoms alone moved the mean by at most about 0.25 eV.", "bulk_HSE06_and_r2SCAN_edges_seconds_on_16_CPUs": 25, "crystals": ["LiTaO₃ is indexed in R3c, with a = 5.116 Å, c = 13.763 Å, as DFT relaxed it. It started from the Crystallography Open Database's entry 2101846, which PET-MAD relaxed first."], "structure_relaxed_by_PET_MAD": {"cell_angstrom": [[-1.782, 4.795, 0.0], [-25.801, -9.59, 0.0], [0.0, 0.0, 27.333]], "elements": ["O", "O", "O", "O", "O", "O", "O", "O", "Li", "Li", "Li", "Li", "Ta", "Ta", "Ta", "Ta", "O", "O", "O", "O", "O", "O", "O", "O", "O", "O", "O", "O", "Li", "Li", "Li", "Li", "Ta", "Ta", "Ta", "Ta", "O", "O", "O", "O", "O", "O", "O", "O", "O", "O", "O", "O", "Li", "Li", "Li", "Li", "Ta", "Ta", "Ta", "Ta", "O", "O", "O", "O", "O", "O", "O", "O", "O", "O", "O", "O", "Li", "Li", "Li", "Li", "Ta", "Ta", "Ta", "Ta", "O", "O", "O", "O", "O", "O", "O", "O", "O", "O", "O", "O", "Li", "Li", "Li", "Li", "Ta", "Ta", "Ta", "Ta", "O", "O", "O", "O", "O", "O", "O", "O", "O", "O", "O", "O", "Li", "Li", "Li", "Li", "Ta", "Ta", "Ta", "Ta", "O", "O", "O", "O", "Ni", "Ni", "Ni", "Ni", "Ni", "Ni", "Ni", "Ni", "Ni", "Ni", "Ni", "Ni", "Ni", "Ni", "Ni", "Ni", "Ni", "Ni", "Ni", "Ni", "Ni", "Ni", "Ni", "Ni", "Ni", "Ni", "Ni", "Ni", "Ni", "Ni", "Ni", "Ni", "Ni", "Ni", "Ni", "Ni", "Ni", "Ni", "Ni", "Ni", "Ni", "Ni", "Ni", "Ni", "Ni", "Ni", "Ni", "Ni", "Ni", "Ni", "Ni", "Ni", "Ni", "Ni", "Ni", "Ni", "Ni", "Ni", "Ni", "Ni", "Ni", "Ni", "Ni", "Ni", "Ni", "Ni", "Ni", "Ni", "Ni", "Ni", "Ni", "Ni", "Ni", "Ni", "Ni", "Ni", "Ni", "Ni", "Ni", "Ni", "Ni", "Ni", "Ni", "Ni", "Ni", "Ni", "Ni", "Ni", "Ni", "Ni", "Ni", "Ni", "Ni", "Ni", "Ni", "Ni", "Ni", "Ni", "Ni", "Ni", "Ni", "Ni", "Ni", "Ni"], "positions_angstrom": [[-14.288, -0.324, 5.5], [-27.188, -5.12, 5.5], [-6.363, -1.895, 5.5], [-19.264, -6.69, 5.5], [-5.072, 1.772, 6.428], [-17.973, -3.023, 6.428], [-10.917, -2.257, 6.429], [-23.818, -7.052, 6.429], [-4.537, -1.643, 6.149], [-17.438, -6.438, 6.149], [-12.741, 0.679, 6.149], [-25.642, -4.116, 6.149], [-8.908, 1.935, 6.781], [-21.809, -2.86, 6.781], [-0.813, -0.092, 6.781], [-13.714, -4.887, 6.781], [-9.426, 0.166, 6.499], [-22.327, -4.629, 6.499], [-2.361, 0.91, 6.499], [-15.262, -3.885, 6.499], [-8.408, -1.944, 7.792], [-21.309, -6.739, 7.792], [-2.968, 3.173, 7.793], [-15.869, -1.622, 7.793], [-12.737, -3.861, 8.012], [-25.638, -8.656, 8.012], [-7.499, 1.798, 8.012], [-20.4, -2.998, 8.012], [-1.18, 2.362, 8.211], [-14.081, -2.434, 8.211], [-7.583, -0.162, 8.21], [-20.484, -4.957, 8.21], [-3.961, 1.321, 7.727], [-16.862, -3.474, 7.727], [-10.369, -1.19, 7.727], [-23.27, -5.986, 7.727], [-4.291, -0.567, 7.999], [-17.191, -5.362, 7.999], [-11.852, 0.025, 8.0], [-24.752, -4.77, 8.0], [-5.011, 1.967, 9.244], [-17.911, -2.828, 9.244], [-10.742, -2.364, 9.244], [-23.642, -7.16, 9.244], [-9.138, 0.026, 9.415], [-22.039, -4.769, 9.415], [-2.234, 1.204, 9.415], [-15.135, -3.591, 9.415], [-8.635, -3.21, 9.463], [-21.536, -8.005, 9.463], [-2.185, -0.812, 9.463], [-15.085, -5.607, 9.463], [-13.212, 0.546, 9.463], [-26.113, -4.249, 9.463], [-4.98, -1.851, 9.463], [-17.88, -6.646, 9.463], [-13.529, -1.327, 9.662], [-26.43, -6.122, 9.662], [-6.443, -0.639, 9.662], [-19.344, -5.434, 9.662], [-12.711, -3.651, 10.801], [-25.605, -8.446, 10.787], [-7.334, 1.653, 10.787], [-20.24, -3.129, 10.792], [-3.982, -0.84, 10.85], [-16.888, -5.6, 10.834], [-11.782, 0.408, 10.846], [-24.694, -4.373, 10.83], [-5.062, 0.805, 10.753], [-18.053, -4.0, 10.753], [-11.515, -1.543, 10.787], [-24.522, -6.333, 10.723], [-8.035, -0.249, 10.867], [-20.974, -5.029, 10.891], [-1.586, 2.113, 10.882], [-14.493, -2.685, 10.888], [-8.386, -2.144, 11.118], [-21.294, -6.921, 11.111], [-3.071, 3.334, 11.095], [-15.981, -1.486, 11.203], [-9.267, 0.32, 12.233], [-22.248, -4.441, 12.228], [-2.159, 0.857, 12.236], [-15.064, -3.944, 12.266], [-13.667, -1.628, 12.618], [-26.537, -6.341, 12.48], [-6.636, -0.55, 12.483], [-19.65, -5.309, 12.512], [-1.814, 4.838, 12.564], [-14.772, 0.007, 12.634], [-6.406, -2.46, 12.545], [-19.395, -7.218, 12.521], [-4.478, 3.747, 12.471], [-17.507, -1.016, 12.495], [-9.148, -3.412, 12.478], [-22.134, -8.174, 12.448], [-4.943, 1.787, 12.473], [-17.946, -2.974, 12.48], [-10.837, -2.347, 12.534], [-23.768, -6.996, 12.414], [-4.074, -0.613, 13.805], [-17.184, -5.412, 13.736], [-11.537, 0.026, 13.771], [-24.748, -4.603, 13.738], [-8.368, -2.427, 13.889], [-21.472, -7.153, 13.88], [-3.235, 3.483, 13.859], [-16.356, -1.28, 13.985], [-8.412, -0.506, 13.712], [-21.415, -5.235, 13.748], [-1.965, 2.026, 13.741], [-15.123, -2.705, 13.732], [-12.188, -1.864, 13.752], [-25.089, -6.583, 13.672], [-5.722, 0.582, 13.683], [-18.75, -4.149, 13.709], [-12.658, -3.718, 14.256], [-25.779, -8.327, 14.044], [-7.327, 1.528, 14.032], [-20.423, -3.284, 14.07], [-12.703, 5.017, 15.769], [-11.786, 2.712, 15.952], [-13.284, 0.7, 15.829], [-14.139, 3.094, 16.122], [-15.607, 1.094, 15.848], [-17.017, -1.078, 15.807], [-16.482, 3.408, 15.981], [-17.995, 1.334, 16.009], [-19.411, -0.683, 15.731], [-20.936, -2.781, 15.815], [-20.34, 1.682, 16.025], [-21.858, -0.356, 16.019], [-23.388, -2.345, 15.763], [-24.903, -4.448, 15.736], [-24.291, -0.004, 16.05], [-25.8, -1.995, 16.002], [-27.363, -3.972, 15.838], [-28.895, -6.072, 15.757], [-28.243, -1.624, 16.021], [-29.78, -3.643, 16.078], [-31.34, -5.621, 15.754], [-32.834, -7.716, 15.846], [-32.165, -3.278, 15.976], [-33.703, -5.277, 16.023], [-9.474, 2.315, 15.731], [-10.285, 4.671, 16.086], [-11.362, 5.691, 17.845], [-10.407, 3.231, 17.903], [-11.945, 1.209, 17.827], [-12.771, 3.653, 17.935], [-14.307, 1.584, 17.926], [-15.825, -0.399, 17.865], [-15.229, 4.045, 17.924], [-16.676, 1.964, 17.883], [-18.186, -0.117, 17.838], [-19.709, -2.079, 17.852], [-19.067, 2.353, 17.901], [-20.551, 0.259, 17.905], [-22.088, -1.809, 17.832], [-23.636, -3.754, 17.837], [-22.969, 0.663, 17.902], [-24.465, -1.406, 17.904], [-26.015, -3.453, 17.852], [-27.562, -5.393, 17.836], [-26.891, -0.982, 17.9], [-28.402, -3.035, 17.92], [-29.952, -5.114, 17.855], [-31.472, -7.056, 17.827], [-30.818, -2.612, 17.895], [-32.311, -4.688, 17.893], [-33.861, -6.758, 17.852], [-34.716, -4.287, 17.926], [-8.191, 1.462, 19.831], [-9.082, 3.86, 19.831], [-10.587, 1.831, 19.831], [-11.478, 4.228, 19.831], [-12.983, 2.2, 19.831], [-14.488, 0.171, 19.831], [-13.874, 4.597, 19.831], [-15.379, 2.568, 19.831], [-16.884, 0.54, 19.831], [-18.388, -1.489, 19.831], [-17.775, 2.937, 19.831], [-19.28, 0.909, 19.831], [-20.784, -1.12, 19.831], [-22.289, -3.149, 19.831], [-21.676, 1.278, 19.831], [-23.18, -0.751, 19.831], [-24.685, -2.78, 19.831], [-26.19, -4.809, 19.831], [-25.576, -0.382, 19.831], [-27.081, -2.411, 19.831], [-28.586, -4.44, 19.831], [-30.091, -6.468, 19.831], [-29.477, -2.042, 19.831], [-30.982, -4.071, 19.831], [-32.487, -6.1, 19.831], [-33.378, -3.702, 19.831], [-12.574, 5.15, 21.833], [-11.682, 2.753, 21.833], [-13.187, 0.724, 21.833], [-14.078, 3.122, 21.833], [-15.583, 1.093, 21.833], [-17.088, -0.936, 21.833], [-16.474, 3.491, 21.833], [-17.979, 1.462, 21.833], [-19.484, -0.567, 21.833], [-20.989, -2.595, 21.833], [-20.375, 1.831, 21.833], [-21.88, -0.198, 21.833], [-23.385, -2.227, 21.833], [-24.89, -4.255, 21.833], [-24.276, 0.171, 21.833], [-25.781, -1.858, 21.833], [-27.286, -3.886, 21.833], [-28.791, -5.915, 21.833], [-28.177, -1.489, 21.833], [-29.682, -3.518, 21.833], [-31.187, -5.546, 21.833], [-32.692, -7.575, 21.833], [-32.078, -3.149, 21.833], [-33.583, -5.177, 21.833], [-9.286, 2.384, 21.833], [-10.177, 4.782, 21.833]]}, "structure_relaxed_by_DFT": {"cell_angstrom": [[-1.782, 4.795, 0.0], [-25.801, -9.59, 0.0], [0.0, 0.0, 27.333]], "elements": ["O", "O", "O", "O", "O", "O", "O", "O", "Li", "Li", "Li", "Li", "Ta", "Ta", "Ta", "Ta", "O", "O", "O", "O", "O", "O", "O", "O", "O", "O", "O", "O", "Li", "Li", "Li", "Li", "Ta", "Ta", "Ta", "Ta", "O", "O", "O", "O", "O", "O", "O", "O", "O", "O", "O", "O", "Li", "Li", "Li", "Li", "Ta", "Ta", "Ta", "Ta", "O", "O", "O", "O", "O", "O", "O", "O", "O", "O", "O", "O", "Li", "Li", "Li", "Li", "Ta", "Ta", "Ta", "Ta", "O", "O", "O", "O", "O", "O", "O", "O", "O", "O", "O", "O", "Li", "Li", "Li", "Li", "Ta", "Ta", "Ta", "Ta", "O", "O", "O", "O", "O", "O", "O", "O", "O", "O", "O", "O", "Li", "Li", "Li", "Li", "Ta", "Ta", "Ta", "Ta", "O", "O", "O", "O", "Ni", "Ni", "Ni", "Ni", "Ni", "Ni", "Ni", "Ni", "Ni", "Ni", "Ni", "Ni", "Ni", "Ni", "Ni", "Ni", "Ni", "Ni", "Ni", "Ni", "Ni", "Ni", "Ni", "Ni", "Ni", "Ni", "Ni", "Ni", "Ni", "Ni", "Ni", "Ni", "Ni", "Ni", "Ni", "Ni", "Ni", "Ni", "Ni", "Ni", "Ni", "Ni", "Ni", "Ni", "Ni", "Ni", "Ni", "Ni", "Ni", "Ni", "Ni", "Ni", "Ni", "Ni", "Ni", "Ni", "Ni", "Ni", "Ni", "Ni", "Ni", "Ni", "Ni", "Ni", "Ni", "Ni", "Ni", "Ni", "Ni", "Ni", "Ni", "Ni", "Ni", "Ni", "Ni", "Ni", "Ni", "Ni", "Ni", "Ni", "Ni", "Ni", "Ni", "Ni", "Ni", "Ni", "Ni", "Ni", "Ni", "Ni", "Ni", "Ni", "Ni", "Ni", "Ni", "Ni", "Ni", "Ni", "Ni", "Ni", "Ni", "Ni", "Ni", "Ni"], "positions_angstrom": [[-14.288, -0.324, 5.5], [-27.188, -5.12, 5.5], [-6.363, -1.895, 5.5], [-19.264, -6.69, 5.5], [-5.072, 1.772, 6.428], [-17.973, -3.023, 6.428], [-10.917, -2.257, 6.429], [-23.818, -7.052, 6.429], [-4.537, -1.643, 6.149], [-17.438, -6.438, 6.149], [-12.741, 0.679, 6.149], [-25.642, -4.116, 6.149], [-8.908, 1.935, 6.781], [-21.809, -2.86, 6.781], [-0.813, -0.092, 6.781], [-13.714, -4.887, 6.781], [-9.426, 0.166, 6.499], [-22.327, -4.629, 6.499], [-2.361, 0.91, 6.499], [-15.262, -3.885, 6.499], [-8.408, -1.944, 7.792], [-21.309, -6.739, 7.792], [-2.968, 3.173, 7.793], [-15.869, -1.622, 7.793], [-12.737, -3.861, 8.012], [-25.638, -8.656, 8.012], [-7.499, 1.798, 8.012], [-20.4, -2.998, 8.012], [-1.18, 2.362, 8.211], [-14.081, -2.434, 8.211], [-7.583, -0.162, 8.21], [-20.484, -4.957, 8.21], [-3.961, 1.321, 7.727], [-16.862, -3.474, 7.727], [-10.369, -1.19, 7.727], [-23.27, -5.986, 7.727], [-4.291, -0.567, 7.999], [-17.191, -5.362, 7.999], [-11.852, 0.025, 8.0], [-24.752, -4.77, 8.0], [-5.011, 1.967, 9.244], [-17.911, -2.828, 9.244], [-10.742, -2.364, 9.244], [-23.642, -7.16, 9.244], [-9.138, 0.026, 9.415], [-22.039, -4.769, 9.415], [-2.234, 1.204, 9.415], [-15.135, -3.591, 9.415], [-8.635, -3.21, 9.463], [-21.536, -8.005, 9.463], [-2.185, -0.812, 9.463], [-15.085, -5.607, 9.463], [-13.212, 0.546, 9.463], [-26.113, -4.249, 9.463], [-4.98, -1.851, 9.463], [-17.88, -6.646, 9.463], [-13.529, -1.327, 9.662], [-26.43, -6.122, 9.662], [-6.443, -0.639, 9.662], [-19.344, -5.434, 9.662], [-12.71, -3.641, 10.787], [-25.6, -8.436, 10.778], [-7.328, 1.647, 10.778], [-20.226, -3.138, 10.781], [-3.98, -0.835, 10.824], [-16.884, -5.589, 10.812], [-11.779, 0.407, 10.83], [-24.684, -4.382, 10.809], [-5.025, 0.817, 10.759], [-18.027, -3.985, 10.751], [-11.473, -1.53, 10.791], [-24.494, -6.333, 10.735], [-8.034, -0.263, 10.87], [-20.97, -5.054, 10.888], [-1.591, 2.119, 10.884], [-14.505, -2.667, 10.884], [-8.385, -2.151, 11.107], [-21.283, -6.936, 11.095], [-3.068, 3.342, 11.076], [-15.986, -1.467, 11.167], [-9.268, 0.32, 12.227], [-22.239, -4.458, 12.218], [-2.161, 0.856, 12.22], [-15.089, -3.93, 12.242], [-13.704, -1.636, 12.618], [-26.549, -6.352, 12.486], [-6.67, -0.563, 12.493], [-19.65, -5.323, 12.512], [-1.854, 4.796, 12.548], [-14.829, -0.036, 12.655], [-6.446, -2.474, 12.546], [-19.476, -7.238, 12.544], [-4.487, 3.735, 12.473], [-17.519, -1.0, 12.495], [-9.164, -3.429, 12.491], [-22.141, -8.205, 12.464], [-4.935, 1.786, 12.475], [-17.923, -2.955, 12.472], [-10.818, -2.328, 12.533], [-23.743, -7.007, 12.425], [-4.086, -0.603, 13.747], [-17.185, -5.388, 13.716], [-11.568, 0.014, 13.736], [-24.727, -4.64, 13.719], [-8.359, -2.439, 13.872], [-21.4, -7.178, 13.835], [-3.22, 3.51, 13.822], [-16.296, -1.216, 13.918], [-8.433, -0.549, 13.689], [-21.404, -5.274, 13.719], [-1.999, 2.035, 13.71], [-15.165, -2.706, 13.698], [-12.215, -1.904, 13.731], [-25.1, -6.649, 13.671], [-5.75, 0.581, 13.678], [-18.771, -4.12, 13.68], [-12.659, -3.735, 14.195], [-25.754, -8.385, 13.978], [-7.319, 1.558, 14.009], [-20.414, -3.269, 14.038], [-12.662, 5.047, 15.781], [-11.753, 2.738, 15.929], [-13.268, 0.724, 15.838], [-14.114, 3.128, 16.1], [-15.6, 1.111, 15.834], [-17.016, -1.05, 15.809], [-16.467, 3.421, 15.95], [-17.976, 1.365, 16.002], [-19.418, -0.663, 15.753], [-20.943, -2.74, 15.818], [-20.316, 1.69, 16.016], [-21.843, -0.325, 16.007], [-23.383, -2.31, 15.767], [-24.9, -4.394, 15.754], [-24.278, 0.025, 16.024], [-25.796, -1.932, 16.002], [-27.349, -3.937, 15.844], [-28.861, -6.022, 15.764], [-28.218, -1.572, 16.014], [-29.767, -3.597, 16.047], [-31.307, -5.571, 15.76], [-32.798, -7.652, 15.864], [-32.152, -3.234, 15.976], [-33.679, -5.232, 16.024], [-9.421, 2.353, 15.743], [-10.251, 4.723, 16.053], [-11.319, 5.716, 17.855], [-10.393, 3.272, 17.903], [-11.914, 1.252, 17.836], [-12.757, 3.674, 17.92], [-14.294, 1.614, 17.926], [-15.796, -0.373, 17.867], [-15.204, 4.07, 17.926], [-16.664, 1.994, 17.859], [-18.175, -0.078, 17.858], [-19.687, -2.059, 17.857], [-19.062, 2.382, 17.908], [-20.564, 0.291, 17.909], [-22.076, -1.753, 17.849], [-23.608, -3.722, 17.844], [-22.974, 0.696, 17.901], [-24.464, -1.364, 17.909], [-25.996, -3.402, 17.859], [-27.529, -5.37, 17.855], [-26.89, -0.955, 17.902], [-28.398, -3.011, 17.917], [-29.92, -5.06, 17.858], [-31.432, -7.021, 17.846], [-30.801, -2.591, 17.898], [-32.302, -4.651, 17.9], [-33.829, -6.704, 17.868], [-34.705, -4.25, 17.932], [-8.184, 1.485, 19.856], [-9.075, 3.883, 19.856], [-10.58, 1.854, 19.856], [-11.472, 4.252, 19.856], [-12.976, 2.223, 19.856], [-14.481, 0.194, 19.856], [-13.868, 4.621, 19.856], [-15.372, 2.592, 19.856], [-16.877, 0.563, 19.856], [-18.382, -1.466, 19.856], [-17.768, 2.961, 19.856], [-19.273, 0.932, 19.856], [-20.778, -1.097, 19.856], [-22.283, -3.125, 19.856], [-21.669, 1.301, 19.856], [-23.174, -0.728, 19.856], [-24.679, -2.756, 19.856], [-26.184, -4.785, 19.856], [-25.57, -0.359, 19.856], [-27.075, -2.388, 19.856], [-28.58, -4.416, 19.856], [-30.085, -6.445, 19.856], [-29.471, -2.019, 19.856], [-30.976, -4.048, 19.856], [-32.481, -6.076, 19.856], [-33.372, -3.679, 19.856], [-12.567, 5.174, 21.857], [-11.676, 2.776, 21.857], [-13.181, 0.748, 21.857], [-14.072, 3.145, 21.857], [-15.577, 1.116, 21.857], [-17.082, -0.912, 21.857], [-16.468, 3.514, 21.857], [-17.973, 1.485, 21.857], [-19.478, -0.543, 21.857], [-20.983, -2.572, 21.857], [-20.369, 1.854, 21.857], [-21.874, -0.174, 21.857], [-23.379, -2.203, 21.857], [-24.884, -4.232, 21.857], [-24.27, 0.194, 21.857], [-25.775, -1.834, 21.857], [-27.28, -3.863, 21.857], [-28.784, -5.892, 21.857], [-28.171, -1.466, 21.857], [-29.676, -3.494, 21.857], [-31.18, -5.523, 21.857], [-32.685, -7.552, 21.857], [-32.072, -3.125, 21.857], [-33.576, -5.154, 21.857], [-9.28, 2.408, 21.857], [-10.171, 4.805, 21.857]]}, "run_times": ["search of a film's placings with PET-MAD (224 atoms): 457 s on 16 vCPUs (Intel Xeon).", "r²SCAN+rVV10 relaxation of a slab, 3 runs (104 to 224 atoms): 199 to 1,251 s each on 60 vCPUs (AMD EPYC, Intel Xeon).", "r²SCAN+rVV10 relaxation of a slab, 2 runs (120 atoms): 190 to 1,979 s each on 16 vCPUs (AMD EPYC, Intel Xeon).", "r²SCAN+rVV10 levels of a slab (224 atoms): 341 s on 60 vCPUs (AMD EPYC)."]}